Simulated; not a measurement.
{"formula": "Ag2O3", "space_group": "Fdd2", "property": "surface energy and band edges", "of": {"face": "(1 1 1)", "terminations": ["O, with AgO at 0.84 Å beneath it as cut", "O, with Ag at 0.46 Å beneath it as cut"]}, "method": {"name": "r²SCAN on a slab, with HSE06 for the band edges that are marked so", "program": "dft", "known_error": "In our tests on ten faces, ionisation energies were on average 0.4 eV off in HSE06 and 0.8 in r²SCAN, and up to 1.1 and 1.7 too low (MgO), and seven faces' affinities 0.3 and 0.4 eV off on average, and up to 0.9 and 1.2; the surface energy is untested."}, "notes": ["The band edges are the crystal's own, and leave out the face's states in the gap, which either side may hold.", "The slab's two sides differ, so its energy and stress are their means, and any pair of numbers is in the order of the terminations.", "The slab is bare and stoichiometric. A learned potential (PET-OMat) chose its cut and starting positions, from which r²SCAN relaxed it, with its middle held. A reconstruction may have been missed.", "The remaining notes are on the crystal's structure and ground state.", "In our tests on oxides and fluorides of Cu or Ag that is beyond divalent, the gap in r²SCAN was typically 45 to 65% narrower than HSE06's, which may itself be too wide."], "caution": "Some of these results are doubtful; see the notes after them.", "values": {"mean_surface_energy_J_per_m2": 0.85, "ionisation_energy_eV": [7.16, 6.72], "electron_affinity_eV": [6.45, 6.02], "ionisation_energy_hse06_eV": [7.91, 7.54], "electron_affinity_hse06_eV": [6.16, 5.78], "filled_surface_states_above_valence_top_eV": 0.18, "empty_surface_states_below_conduction_bottom_eV": 0.31, "mean_tensile_surface_stress_averaged_over_directions_N_per_m": -0.1, "outer_atoms_move_out_from_slab_middle_A": [{"O": -0.07}, {"O": -0.18}]}, "structure": {"cell": {"a": 10.497, "b": 12.904, "c": 3.694}, "sites": [["Ag", "16b", 0.1175, 0.2035, 0], ["O", "8a", 0, 0, 0.0864], ["O", "16b", 0.0173, 0.3323, 0.1198]], "relaxed_in": "r²SCAN", "starting_structure": "a measured one from the Crystallography Open Database", "slab": {"atoms": 60, "thickness_A": 20.2, "surface_cell": {"a": 5.56, "b": 6.71, "gamma": 84.8}}}, "ground_state": {"method": "r²SCAN", "program": "dft", "energy_above_hull_meV_per_atom": 86, "magnetic_order": "none"}, "notes_on_the_results": {"notes": ["The slab has a gap of at most 0.3 eV, because its faces have states of their own or charge passes between them. Moments or a larger reconstruction could widen the gap and lower the energy.", "The cut breaks 5.4 Ag–O (2.02 to 2.05 Å) bonds per nm², besides 8.1 Ag–O (2.73 Å) contacts, for the two new faces together."]}, "run_times": {"this_property": ["The learned potential PET-OMat, first guess at the structure, which DFT may not use (10 atoms): 11 s on 4 vCPUs (AMD EPYC).", "The learned potential PET-OMat, screening and relaxations of candidate slabs, 3 runs (at most 128 atoms): from 76 s (1 face) to 6.5 min (13 faces) on 16 vCPUs (AMD EPYC), summing to 10 min.", "r²SCAN single point, 19 runs: from 19 s (20 atoms, 140 k-points) to 32 min (80 atoms, 72 k-points, cell with vacuum) on 16 vCPUs, summing to 2.3 h.", "r²SCAN single point, 5 runs: from 41 s (10 atoms, 288 k-points) to 2.4 min (20 atoms, 48 k-points, cell with vacuum) on 4 vCPUs, summing to 6.7 min.", "r²SCAN single point (120 atoms, 45 k-points, cell with vacuum): 14 min on 32 vCPUs (AMD EPYC).", "r²SCAN relaxation in a fixed cell, 7 runs (cell with vacuum): from 62 s (20 atoms, 24 k-points, 5 steps) to 54 min (80 atoms, 30 k-points, 10 steps) on 16 vCPUs, summing to 98 min.", "r²SCAN single point with band energies, 3 runs (cell with vacuum): from 98 s (30 atoms, 48 k-points, bands at 46 k-points) to 34 min (80 atoms, 72 k-points, bands at 20 k-points) on 16 vCPUs (AMD EPYC), summing to 40 min.", "r²SCAN single point with band energies (10 atoms, 192 k-points, bands at 1 k-point): 17 s on 4 vCPUs (AMD EPYC).", "HSE06 single point with band energies (10 atoms, 192 k-points, bands at 5 k-points): 2.1 min on 16 vCPUs (AMD EPYC).", "HSE06 single point, 3 runs (cell with vacuum): from 1.8 min (20 atoms, 15 k-points) to 51 min (60 atoms, 9 k-points) on 16 vCPUs (AMD EPYC), summing to 59 min.", "Together these used 100 vCPU-hours.", "These runs were for 6 cuts of its faces together."]}}